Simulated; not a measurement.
{"formula": "MgV6O5F19", "space_group": "P1", "property": "refractive index and optical absorption", "method": {"name": "r²SCAN+U+rVV10 by independent particles, moved to HSE06's gap, without excitons, local fields, phonons or spin–orbit coupling", "program": "dft", "known_error": "We have no test on magnets, and in our tests on 54 other crystals with direct gaps over 1.2 eV, it missed the refractive index measured below the gap by 3% on average."}, "notes": ["But for a few atoms, the crystal's cell is nearly 3 copies of a smaller one. The smaller cell's bands and phonon branches are folded into this one's zone, so a gap may be direct, or a state or mode lie at Γ, only by that folding.", "HSE06 can hold up moments and open a false gap in a compound that is really a metal, as many with one d electron or a mixed valence are.", "The onsets share the error of HSE06's gap. In our tests on seven magnetic oxides of Ti or V, HSE06's gap was 0.9 to 2.2 eV wider than the measured one.", "The remaining notes are on the crystal's structure and ground state.", "In our tests on five chlorides and bromides, the gap in r²SCAN with a U was up to 1.5 eV too narrow. We have tested no fluoride, whose gap may be several eV too narrow.", "r²SCAN+U+rVV10 can choose the wrong magnetic order, or give one to a crystal that really has none.", "A U can give moments to a compound with one d electron that really has none, as it does the metal SrVO₃, and VO₂, whose ions really pair."], "caution": "Some of these results are doubtful; see the notes after them.", "structure": {"cell": {"a": 5.165, "b": 5.258, "c": 14.379, "alpha": 79.8, "beta": 89.64, "gamma": 88.92}, "sites": [["Mg", "1a", 0.001, 0.013, -0.004], ["V", "1a", 0.2536, 0.3902, 0.8291], ["V", "1a", 0.261, 0.9293, 0.5166], ["V", "1a", 0.2776, 0.6209, 0.2001], ["V", "1a", 0.6918, 0.8704, 0.8254], ["V", "1a", 0.728, 0.4254, 0.5172], ["V", "1a", 0.7475, 0.1524, 0.2039], ["O", "1a", 0.4389, 0.6929, 0.4946], ["O", "1a", 0.4557, 0.0879, 0.8103], ["O", "1a", 0.4614, 0.3719, 0.177], ["O", "1a", 0.5455, 0.5877, 0.8211], ["O", "1a", 0.5565, 0.1901, 0.497], ["F", "1a", 0.0373, 0.2756, 0.547], ["F", "1a", 0.0564, 0.9441, 0.2109], ["F", "1a", 0.0551, 0.6656, 0.8632], ["F", "1a", 0.1439, 0.445, 0.7159], ["F", "1a", 0.1723, 0.087, 0.4047], ["F", "1a", 0.1714, 0.7336, 0.0697], ["F", "1a", 0.2899, 0.2558, 0.9574], ["F", "1a", 0.3168, 0.6057, 0.3223], ["F", "1a", 0.3361, 0.932, 0.6345], ["F", "1a", 0.5601, 0.8683, 0.1742], ["F", "1a", 0.6563, 0.4422, 0.6347], ["F", "1a", 0.6875, 0.0635, 0.3218], ["F", "1a", 0.7019, 0.8286, 0.9569], ["F", "1a", 0.8299, 0.221, 0.0738], ["F", "1a", 0.8276, 0.5696, 0.4054], ["F", "1a", 0.848, 0.9345, 0.7177], ["F", "1a", 0.944, 0.1606, 0.8597], ["F", "1a", 0.9513, 0.4373, 0.2204], ["F", "1a", 0.9566, 0.7817, 0.543]], "relaxed_in": "r²SCAN+U+rVV10 (U = 1 eV on V)", "starting_structure": "a calculated one from the Materials Project"}, "values": {"refractive_index_at_long_wavelengths": 1.82, "electronic_permittivity": 3.33, "refractive_index_at_589_nm": 1.91, "refractive_index_at_589_nm_by_polarisation": {"nearly perpendicular to the ab plane": 1.8, "at 13° from a": 1.92, "at 13° from b": 2.01}, "birefringence_at_long_wavelengths": 0.146, "birefringence_at_589_nm": 0.201, "abbe_number": null, "onset_of_direct_absorption_at_1_per_μm_eV": 2.41, "onset_above_band_gap_eV": 0.18, "onset_of_direct_absorption_at_10_per_μm_eV": 2.46, "direct_absorption_at_589_nm_per_μm": 0, "efficiency_of_an_ideal_solar_cell_0.5_μm_thick_by_direct_absorption_percent": 7.5}, "ground_state": {"method": "r²SCAN+U+rVV10", "program": "dft", "energy_above_hull_meV_per_atom": 49, "magnetic_order": "antiferromagnetic"}, "notes_on_the_results": {"notes": ["Every transition is moved up by 1.61 eV, which makes the least direct gap 2.23 eV, as in HSE06. That is also its band gap.", "The transition across r²SCAN+U+rVV10's least direct gap is forbidden or nearly so: its Kane energy 2|p|²/m is under 0.01 eV. The first transition at that point whose mean Kane energy is 1 eV or more lies 2.94 eV higher.", "Some polarisation reaches 1 per μm at 2.40 eV, and each has done so by 3.31 eV. But they don't all reach it at once until 5.05 eV.", "Up to 9 eV, the mean ε₂, smoothed by 0.1 eV, has peaks of 0.70 at 2.5 eV, 0.97 at 4.2 eV and 4.8 at 6.5 eV.", "The mean index doesn't rise from 656 nm to 486, where it is 1.88 and 1.61, so it has no Abbe number.", "Sunlight (AM1.5G) offers 10.1 mA/cm² above the band gap of 2.23 eV, of which a film 500 nm thick on a mirror, with no reflection at its front, absorbs 4.3. With only the radiative loss of a perfect absorber with that gap, a film's efficiency would be 7.5%. That is as uncertain as the absorption near the edge.", "The shift exceeds the gap that it corrects, so the strength of the absorption near the edge is uncertain. Where that absorption is strong, the index is uncertain too, even at long wavelengths. In a magnet one shift for all transitions is crude, and those within an ion's own shell, which colour many such crystals, are missing. Local fields would lower the index and the absorption most for light polarised perpendicular to its layers. In our tests on four layered semiconductors, that index less the one within the layers was 0.2 to 0.6 too high, so a large birefringence may be half the real one, and a small one many times too small or of the wrong sign.", "The remaining notes are on the crystal's structure and ground state.", "Another structure of this formula, one from the Materials Project in space group P1 too but with its atoms arranged differently, lies 10 meV per atom below the crystal."]}, "run_times": {"this_property": ["HSE06 single point with band energies (62 atoms, 8 k-points, bands at 4 k-points, spin-polarised): 2.7 min on 32 vCPUs (AMD EPYC).", "r²SCAN+U+rVV10 single point with independent-particle optics (62 atoms, 60 k-points, 30-point k-mesh for the optics, 482 bands, k·p interpolation between the k-points, spin-polarised): 7.2 min on 16 vCPUs (AMD EPYC).", "r²SCAN+U+rVV10 single point with independent-particle optics (62 atoms, 60 k-points, 1 k-point for the optics, 137 empty bands, spin-polarised): 33 min on 16 vCPUs (AMD EPYC).", "Together these used 12 vCPU-hours."]}}